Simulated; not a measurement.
{"formula": "SrO", "space_group": "P6_3/mmc", "property": "refractive index and optical absorption", "method": {"name": "r²SCAN by independent particles, moved to HSE06's gap, without excitons, local fields, phonons or spin–orbit coupling", "program": "dft", "known_error": "In our tests on 54 crystals with direct gaps over 1.2 eV, it missed the refractive index measured below the gap by 3% on average, while Abbe numbers were about a quarter too high, and absorption near the edge was often only half the measured."}, "notes": ["The onsets rest on HSE06's gap, which is too narrow in such oxides, and leave out excitons, which lower a real edge and so take back some of that error: little of it in MgO, and more than all of it in cubic Li₂O.", "The remaining notes are on the crystal's structure and ground state.", "The gap in r²SCAN is typically 20 to 30% too narrow, by our tests."], "structure": {"cell": {"a": 3.609, "c": 48.526}, "sites": [["Sr", "2a", 0, 0, 0], ["Sr", "2c", "1/3", "2/3", 0.25], ["Sr", "4e", 0, 0, 0.1254], ["Sr", "4f", "1/3", "2/3", 0.0627], ["Sr", "4f", "1/3", "2/3", 0.6873], ["O", "4e", 0, 0, 0.2181], ["O", "4f", "1/3", "2/3", 0.1564], ["O", "4f", "1/3", "2/3", 0.5309], ["O", "4f", "1/3", "2/3", 0.5946]], "relaxed_in": "r²SCAN", "starting_structure": "a guess, made by putting other elements into another crystal's structure, and relaxing or resizing it with learned potentials"}, "values": {"refractive_index_at_long_wavelengths": 1.84, "electronic_permittivity": 3.38, "refractive_index_at_589_nm": 1.87, "birefringence_at_long_wavelengths": 0.0, "birefringence_at_589_nm": 0.002, "abbe_number": 36, "onset_of_direct_absorption_at_1_per_μm_eV": 4.85, "onset_above_band_gap_eV": 0.16, "onset_of_direct_absorption_at_10_per_μm_eV": 5.23, "direct_absorption_at_589_nm_per_μm": 0, "efficiency_of_an_ideal_solar_cell_0.5_μm_thick_by_direct_absorption_percent": 0.0}, "measured": ["Measured on SrO (rock-salt, Fm-3m): electronic permittivity 3.45.", "Measured on SrO (rock salt, Fm-3m): electronic permittivity 3.3.", "Measured on SrO (Fm-3m): electronic permittivity 3.31 (square of refractive index, labelled sodium D line).", "Measured on SrO (Fm-3m): refractive index 1.87 (at 589.3 nm, 293 K).", "Measured on SrO (rock-salt, Fm-3m): refractive index 1.87 (at 589 nm)."], "ground_state": {"method": "r²SCAN", "program": "dft", "energy_above_hull_meV_per_atom": 37, "magnetic_order": "none"}, "notes_on_the_results": {"notes": ["Every transition is moved up by 1.01 eV, which makes the least direct gap 4.84 eV, as in HSE06. The band gap in HSE06 is 4.70 eV, and without phonons nothing is absorbed between the two.", "The transition across r²SCAN's least direct gap, at M, is weak: its Kane energy 2|p|²/m is 0.79 eV, as a mean over polarisations (0.00 across c and 2.4 along c). The first transition at that point whose mean Kane energy is 1 eV or more lies 0.17 eV higher.", "Some polarisation reaches 1 per μm at 4.84 eV, and at 4.97 eV all of them do, a spread of 0.13 eV. By axis, it is first reached at 4.97 eV across c and 4.84 eV along c.", "Up to 12 eV, the mean ε₂, smoothed, has peaks of 2.2 at 6.2 eV, 3.1 at 7.5 eV, 4.0 at 9.4 eV and 4.3 at 11.0 eV.", "The remaining notes are on the crystal's structure and ground state.", "The crystal's relaxation began in space group Cmcm with 32 atoms in the primitive cell, and ended within 0.03 Å of the higher symmetry of space group P6_3/mmc.", "The crystal lies 37 meV per atom above another structure of this formula, a measured one (COD 7200689) in space group Fm-3m."]}, "run_times": {"this_property": ["HSE06 single point with band energies (32 atoms, 25 k-points, bands at 5 k-points): 35 s on 32 vCPUs (AMD EPYC).", "r²SCAN single point with independent-particle optics, 2 runs (32 atoms, 64 k-points): 33 s (1 k-point for the optics, 140 empty bands) and 49 min (190 empty bands) on 16 vCPUs (AMD EPYC).", "Together these used 14 vCPU-hours."]}}